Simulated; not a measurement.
{"step": "AlCl2* → AlCl* + Cl*", "face": "NiAl(100)", "about": "Part of a network of reactions for the thermal atomic layer deposition of NiAl on itself. The slab was cut from the crystal at rev-vdW-DF2's lattice (a = 2.881 Å), and is 8.6 Å thick, with its lowest 57% of atoms held and Al outermost. In rev-vdW-DF2 its surface energy is 26% above that of the lowest face that was tried, (110), at chemical potentials midway between those of the film's equilibria with its two neighbouring solids. In rev-vdW-DF2's tests of this slab with Cl, CO and an adatom, a finer k-mesh than the energies' moved an energy of adsorption by up to 0.02 eV (1.4%), a wider cell (where the site was the same) by 0.007 eV (0.4%), and more held layers by 0.03 eV (1.9%), where the percentages are of those energies' mean size.", "method": "Plane-wave PAW DFT in our DFT code. rev-vdW-DF2 made the structures and vibrations, from starts that learned potentials proposed, and r²SCAN+rVV10, optB88-vdW and RPBE are single points on those structures. optB88-vdW is close kin to rev-vdW-DF2, so their agreement shows little, and RPBE has no dispersion, so it binds large fragments too weakly. A star marks what is adsorbed. Each fragment is alone in its cell on a clean face, where a film that grows is crowded and rough. Energies are electronic, with no zero-point energy unless they say so. The slab is Al48Ni36, with its lowest 48 atoms held, in a cell of 1.00 nm² by 25 Å, with a dipole correction. Its k-mesh is 2×2 shifted for structures and 3×3 shifted for energies, which are extrapolated from a Gaussian smearing of 0.2 eV. Each energy had a search for lower electronic states. rev-vdW-DF2's also tested for a magnet, and the other methods have spin only where it found one. Wavenumbers are with the slab held still, so by the reduced mass the stretch of a bond to one of its atoms is too low, by up to about half where that atom is much the lighter. Reactants and products are each at their lowest found, and apart, from runs that aren't among those timed here. Atoms count as bonded within 1.22 times the sum of their covalent radii plus 0.1 Å, and hollows of different stacking aren't told apart.", "search": "The learned potential PET-MAD began 18 scans and 40 guesses with the bonds half made, and refined the lowest, which it also tried at 24 other places. Another learned potential climbed from 32 copies of the lowest tops. DFT tried 4 of the lowest paths, and a lower one may exist. Moves between sites and conformers are taken to be faster than the step. One calculator jumped between all these structures, which is the likely cause of any warning on its trajectory's energy.", "known_errors": ["Against 15 barriers of small molecules on Ru, Rh, Ir and NiAl, derived from measurements (three are those of functionals that match molecular beams, one of them RPBE), the mean absolute error was 0.41 eV (46% of the mean size) in rev-vdW-DF2, 0.50 (55%) in r²SCAN+rVV10, 0.35 (39%) in optB88-vdW and 0.16 (18%) in RPBE. On average rev-vdW-DF2 put the 7 from the gas 0.56 eV (77%) too low, the 5 splittings on the surface 0.29 eV (31%) too low and the 3 recombinations 0.28 eV (22%) too high. In rev-vdW-DF2, 29 differences between them of over 0.2 eV (0.87 on average) were 58% off, and 86% had the right sign. So rev-vdW-DF2 missed our pass mark (0.2 eV and 25%, with differences under 50% off and 85% right in sign). RPBE met it. Trends between faces are barely tested. No measured case had a halogen, a precursor or a large ligand, or was on Mo or a silicide.", "In all 26 whole reactions that were checked against tabulated enthalpies (of metal halides, carbonyls and RuO₄), all four methods put the way from the gaseous precursor to the film too far uphill, by a mean 1.6 to 1.9 eV a molecule (47% to 57% of the mean size). Their spread doesn't show this error, and how it's shared among the steps is unknown.", "A random 162 steps were searched again on PET-MAD alone, about three times as hard and from another seed. In rev-vdW-DF2 its top was over 0.1 eV lower (about 14% of a typical barrier) in 24, and that much higher in 11. Only 10 of the lower ones were converged saddles that lead to the products, and those were at most 0.5 eV lower.", "As a test of the program alone, VASP made r²SCAN+rVV10 single points on the same structures for 1099 steps of smaller fragments without spin. Its barriers differed from our DFT code's by a mean 0.004 eV (0.6% of their mean size), and by at most 0.03."], "outcome": "The top is a saddle that was converged on DFT's forces, with a negative curvature along its mode. DFT relaxations from its two sides gave the structures before and after it. Those could stop at 0.05 eV/Å, so either may be a shelf and no true minimum.", "top_above_the_reactants_eV": {"rev-vdW-DF2": 0.14, "r²SCAN+rVV10": 0.2, "optB88-vdW": 0.12, "RPBE": 0.12, "range": "0.08 eV, 55% of their mean size (0.08 eV without RPBE)"}, "reaction_energy_eV": {"rev-vdW-DF2": -0.57, "r²SCAN+rVV10": -0.63, "optB88-vdW": -0.57, "RPBE": -0.66, "range": "0.09 eV, 15% of their mean size (0.06 eV without RPBE)", "signs": "agree"}, "rates": {"about": "By transition-state theory, at kT/h over the highest in free energy of the top and the two sides, with no tunnelling, diffusion or count of equivalent paths. Where two fragments meet, a constant is per site, and is to be multiplied by both coverages. The adsorbate's atoms vibrate harmonically on a rigid slab, with imaginary modes and those under 50 cm⁻¹ raised to that, which understates the entropy of what is loosely bound.", "°C": [200, 300, 400], "forward": {"rev-vdW-DF2_zero_point_change_to_the_top_eV": -0.01, "rev-vdW-DF2_prefactor_over_the_top_at_300_°C_per_s": "6.4e+12", "log10_rate_constant_per_s": {"rev-vdW-DF2": [11.5, 11.7, 11.9], "r²SCAN+rVV10": [10.8, 11.1, 11.4], "optB88-vdW": [11.7, 11.9, 12.1], "RPBE": [11.6, 11.8, 12.0], "range": [0.9, 0.8, 0.7], "range_without_RPBE": [0.9, 0.8, 0.7]}}, "backward": {"rev-vdW-DF2_zero_point_change_to_the_top_eV": -0.01, "rev-vdW-DF2_prefactor_over_the_top_at_300_°C_per_s": "6.6e+12", "log10_rate_constant_per_s": {"rev-vdW-DF2": [5.3, 6.7, 7.6], "r²SCAN+rVV10": [4.0, 5.6, 6.6], "optB88-vdW": [5.6, 6.9, 7.8], "RPBE": [4.6, 6.0, 7.1], "range": [1.6, 1.3, 1.2], "range_without_RPBE": [1.6, 1.3, 1.2]}}}, "in_rev-vdW-DF2": {"apart": {"AlCl2*": "Al to 2 Al; Cl to 1 Al", "AlCl*": "Al to 4 Al", "Cl*": "Cl to 2 Al"}, "along_the_path": {"before": {"eV_against_the_top_on_the_structures_mesh": -0.14, "parting_Al1–Cl3_Å": 2.4, "bonded": "Al to 2 Al; Cl to 1 Al"}, "top": {"eV_against_the_top_on_the_structures_mesh": 0.0, "parting_Al1–Cl3_Å": 3.02, "bonded": "Al to 2 Al; Cl to 1 Al"}, "after": {"eV_against_the_top_on_the_structures_mesh": -0.55, "parting_Al1–Cl3_Å": 4.54, "bonded": "Al to 4 Al; Cl to 1 Al"}}, "at_the_top": {"bonds_to_the_slab_Å": {"Al1–Al(s)": [2.55, 2.6], "Cl3–Al(s)": [2.23]}, "own_bonds_Å": {"Al1–Cl2": 2.12}, "bader_charge_e": -1.11, "bader_charges_e": {"Al1": 0.55, "Cl2": -0.81, "Cl3": -0.84}, "work_function_eV": {"clean": 4.22, "with_it": 5.07}, "largest_move_of_a_slab_atom_Å": 0.16, "wavenumbers_cm-1": "90i 44 50 58 88 162 183 267 533", "structure_Å": "Al1 0.00 0.00 2.13; Cl2 0.34 -0.25 4.21; Cl3 -1.86 2.38 2.29; Al(s) 0.67 1.22 0.00; Al(s) -1.04 -1.19 0.08; Al(s) -1.81 2.78 0.10"}}, "run_times": ["a search for a fragment's poses with the learned potential PET-MAD (87 atoms): 271 s on 16 vCPUs (AMD EPYC).", "a search for a step's saddles with the learned potential PET-MAD (87 atoms): 409 s on 16 vCPUs (AMD EPYC).", "rev-vdW-DF2 search for a saddle and its ends in our DFT code, with the learned potential PET-MAD choosing the steps, 2 runs (87 atoms): 294 to 450 s each on 16 vCPUs (AMD EPYC, Intel Xeon).", "rev-vdW-DF2 relaxation of a slab in our DFT code (84 atoms): 53 s on 16 vCPUs (Intel Xeon).", "rev-vdW-DF2 single point on a slab in our DFT code, with a search for lower electronic states, 3 runs (84 to 87 atoms): 25 to 574 s each on 16 vCPUs (AMD EPYC, Intel Xeon).", "r²SCAN+rVV10 single point on a slab in our DFT code, with a search for lower electronic states, 2 runs (84 to 87 atoms): 214 to 215 s each on 16 vCPUs (AMD EPYC, Intel Xeon).", "optB88-vdW single point on a slab in our DFT code, with a search for lower electronic states, 2 runs (84 to 87 atoms): 37 to 61 s each on 16 vCPUs (AMD EPYC, Intel Xeon).", "RPBE single point on a slab in our DFT code, with a search for lower electronic states, 2 runs (84 to 87 atoms): 31 to 58 s each on 16 vCPUs (AMD EPYC, Intel Xeon).", "searches for saddles and their ends with a learned potential, and not DFT (87 atoms): 14 s on one shared H100.", "rev-vdW-DF2 force constants of an adsorbate by finite differences in our DFT code (87 atoms): 198 s on 16 vCPUs (AMD EPYC)."]}